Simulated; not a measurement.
{"formula": "Ni2GeF8", "space_group": "C2/m", "property": "relaxed structure and formation energy", "method": {"name": "r²SCAN+U (U = 2.4 eV on Ni)", "program": "dft", "known_error": "On oxides and halides with a U in our tests, it missed measured formation enthalpies by 0.03 eV per atom and volumes by 1% on average. Its competing phases and elements may have used any of our builds. Put on one zero, their energies agreed within 0.13 meV per atom in nine of ten, but about one magnetic run in fifty ended in another state."}, "notes": ["A learned potential took the relaxation's first steps, and DFT finished it. No distortion of lower symmetry was looked for, except any that an order of spins or orbitals brings, so the crystal may be unstable against one.", "The hull is built from a list of measured and predicted phases of these elements, in the same method. Most of those were relaxed by a learned potential and then loosely by DFT, which in a few left the potential's cell as it was.", "The energies of the metals with a U, and of O₂, F₂ and Cl₂, each have a shift that is fitted to measured formation enthalpies.", "In our tests on fluorides of Cr and Co, the method favoured the metal's higher valence by about 0.2 eV per metal atom, which bears on the energy above the hull.", "A label such as F1 counts that element's sites, in the structure's order.", "The formation energy is relative to Ni's fitted energy, diamond Ge and F₂'s fitted energy.", "Our list of phases has no other structure of this formula, so none was compared.", "Its gap is called direct or indirect in the zone of the magnetic cell, which is twice as large as the crystal's primitive cell and folds its bands.", "In our tests on five chlorides and bromides, the gap in r²SCAN with a U was up to 1.5 eV too narrow. We have tested no fluoride, whose gap may be several eV too narrow.", "r²SCAN+U can choose the wrong magnetic order, or give one to a crystal that really has none."], "structure": {"cell": {"a": 8.889, "b": 6.568, "c": 4.193, "beta": 89.7}, "sites": [["Ni", "4i", 0.3803, 0, 0.2429], ["Ge", "2a", 0, 0, 0], ["F", "4i", 0.1585, 0, 0.2634], ["F", "4i", 0.3976, 0, 0.7434], ["F", "8j", 0.0971, 0.1942, 0.7741]], "relaxed_in": "r²SCAN+U (U = 2.4 eV on Ni)", "before_relaxation": {"source": "a calculated one from the Alexandria database", "space_group": "C2/m", "cell": {"a": 9.026, "b": 6.657, "c": 4.248, "beta": 90.13}, "sites": [["Ni", "4i", 0.3801, 0, 0.2406], ["Ge", "2a", 0, 0, 0], ["F", "4i", 0.1603, 0, 0.2634], ["F", "4i", 0.3995, 0, 0.7423], ["F", "8j", 0.0967, 0.1943, 0.7744]]}}, "values": {"formation_energy_eV_per_atom": -2.411, "energy_above_hull_meV_per_atom": 74, "band_gap_eV": 4.93, "gap_is_direct": false, "least_direct_gap_eV": 5.0, "density_g_per_cm3": 4.64, "volume_Å3_per_atom": 11.13, "magnetic_order": "antiferromagnetic", "kind_of_order_is_decided_in_this_method": true, "net_moment_μB_per_formula_unit": 0.0, "dimensions_of_bonding": 3, "is_polar": false, "nearest_neighbours_Å": {"Ge–F": 1.79, "Ni–F": 1.97}, "neighbours": {"Ni": "6 F at 1.97 to 2.11 Å [NiF₆ octahedron, angles 84 to 96°]", "Ge": "6 F (2 at 1.79 and 4 at 1.81 Å) [GeF₆ octahedron]", "F1": "1 Ge at 1.79 Å and 1 Ni at 1.97 Å (Ge–F–Ni 140°)", "F2": "3 Ni (1 at 1.98, 1 at 2.10 and 1 at 2.11 Å)", "F3": "1 Ge at 1.81 Å and 1 Ni at 2.02 Å (Ge–F–Ni 140°)"}, "shortest_distances_of_other_pairs_Å": {"Ni–Ni": 2.94, "Ni–Ge": 3.54}, "lowest_mixture_of_other_formulas": [{"formula": "NiGeF6", "space_group": "R-3", "share_of_atoms": 0.727, "formation_energy_eV_per_atom": -2.551, "structure_is_by_analogy": true}, {"formula": "NiF2", "space_group": "P4_2/mnm", "share_of_atoms": 0.273, "formation_energy_eV_per_atom": -2.309, "structure_is_from": "the Materials Project"}], "energy_above_that_mixture_meV_per_atom": 74}, "notes_on_the_results": {"notes": ["Through its 6 F, Ni shares edges with 2 Ni, and corners with 2 Ni (Ni–F–Ni 172°) and 3 Ge. Through its 6 F, Ge shares corners with 6 Ni.", "Occupations of the d shells' natural orbitals, out of 1 for each spin, with U = 2.4 eV on Ni: Ni, majority 1.00 × 5 and minority 1.00 × 3, 0.10, 0.08."]}, "run_times": {"relaxation_and_ground_state": ["The learned potential PET-OMat, first guess at the structure, which DFT may not use (11 atoms): 15 s on 4 vCPUs (AMD EPYC).", "r²SCAN+U single point, 13 runs: from 7 s (11 atoms, 80 k-points, light settings) to 15 s (22 atoms, 40 k-points, spin-polarised, light settings) on 4 vCPUs (AMD EPYC), summing to 2.7 min.", "r²SCAN+U single point, 7 runs (spin-polarised): from 7 s (22 atoms, 40 k-points, light settings) to 26 s (22 atoms, 192 k-points) on 16 vCPUs (AMD EPYC), summing to 80 s.", "r²SCAN+U relaxation (11 atoms, 80 k-points, spin-polarised, 6 steps): 8 s on 16 vCPUs (AMD EPYC).", "r²SCAN+U single point with band energies, 3 runs (22 atoms, 192 k-points, spin-polarised): from 28 s (bands at 15 k-points) to 45 s (bands at 154 k-points) on 16 vCPUs (AMD EPYC), summing to 1.9 min.", "Together these used 66 vCPU-minutes."]}}